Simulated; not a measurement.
{"formula": "Y5GaTe5", "space_group": "C2/m", "property": "electric field gradients and quadrupole couplings", "method": {"name": "r²SCAN+rVV10", "program": "dft", "known_error": "In our tests on 74 crystals, 83 quadrupole couplings of various elements lay typically 10% from the measured ones, and within 25% four times in five, though small ones can be far off."}, "notes": ["The gradients are for atoms at rest. Vzz is the tensor's principal value of largest size. A coupling is the size of eQVzz/h, for the isotope's tabulated quadrupole moment Q (Stone, IAEA, INDC(NDS)-0833, 2021). A site's number counts its element's sites in the structure's order.", "Spin–orbit coupling is left out, which can move the gradients at and beside Te. In our tests it moved some heavy elements' by next to nothing, and Bi's in Bi₂Se₃ by over half."], "caution": "Some of these results are doubtful; see the notes after them.", "structure": {"cell": {"a": 13.724, "b": 6.101, "c": 8.588, "beta": 108.64}, "sites": [["Y", "2a", 0, 0, 0], ["Y", "4i", 0.3433, 0, 0.6805], ["Y", "4i", 0.344, 0, 0.1611], ["Ga", "2b", 0, 0.5, 0], ["Te", "2d", 0, 0.5, 0.5], ["Te", "4i", 0.1656, 0, 0.828], ["Te", "4i", 0.1741, 0, 0.3354]], "relaxed_in": "r²SCAN+rVV10", "starting_structure": "a calculated one from the Alexandria database"}, "values": {"sites": {"Y1": {"Vzz_1e21_V_per_m2": -5.66, "asymmetry": 0.06}, "Y2": {"Vzz_1e21_V_per_m2": -2.91, "asymmetry": 0.2}, "Y3": {"Vzz_1e21_V_per_m2": -3.51, "asymmetry": 0.83}, "Ga": {"Vzz_1e21_V_per_m2": 1.46, "asymmetry": 0.84, "Vzz_axis": "along b (towards a neighbouring Y)", "isotope": "69Ga", "quadrupole_coupling_size_MHz": 6.04, "highest_NQR_line_MHz": 3.36}, "Te1": {"Vzz_1e21_V_per_m2": -8.18, "asymmetry": 0.39}, "Te2": {"Vzz_1e21_V_per_m2": -3.24, "asymmetry": 0.17}, "Te3": {"Vzz_1e21_V_per_m2": 3.35, "asymmetry": 0.63}}}, "ground_state": {"method": "r²SCAN+rVV10", "program": "dft", "energy_above_hull_meV_per_atom": 36, "magnetic_order": "none"}, "notes_on_the_results": {"notes": ["At Ga, a coarser mesh of k-points changes the gradient by 7%.", "By Löwdin's projections, Ga's p orbital along the axis of Vzz holds 0.95 electrons, and the two across it 0.97 each on average. These counts move charge from anions to cations, so they compare only between sites with like neighbours, and to about 0.03 electron. So small an imbalance says little about the gradient.", "At Y1, Y2, Y3, Te1, Te2 and Te3, a coarser mesh of k-points may change the gradient by up to a quarter, or by 0.04 × 10²¹ V/m² where it is small.", "Where the asymmetry is near 1, Vzz's sign and axis say little."]}, "run_times": {"this_property": ["r²SCAN+rVV10 single point with electric field gradients, 2 runs (11 atoms): 24 s (288 k-points) and 36 s (576 k-points) on 16 vCPUs (AMD EPYC).", "r²SCAN+rVV10 single point (11 atoms, 288 k-points): 26 s on 16 vCPUs (Intel Xeon).", "Together these used 23 vCPU-minutes."]}}